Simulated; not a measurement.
{"property": "binding energies and charge levels of a defect pair", "host": "β-Ga₂O₃", "formula": "Ga2O3", "space_group": "C2/m", "defect": "Hf on a site of Ga next to a vacancy of O", "symbol": "Hf_Ga–v_O", "method": "The defects' values and the gaps are calculated by DFT, and not measured. The main ones are the hybrid HSE06's, with PBE0's and r²SCAN's beside them where those were obtained. The program is the DFT code, a plane-wave PAW code, at 420 eV, with one mean-value k-point in each supercell. In every functional the cell is held at r²SCAN's lattice, and the host's sites and the distances between them are r²SCAN's. At each charge r²SCAN relaxed many starts in the small cell (sites, bonds made or broken, spins and random moves), and the best of those in the main cell. HSE06 then relaxed the best few at the charges that might be stable, with further starts where a carrier might settle on one atom. PBE0, whose gap is wider, relaxed HSE06's lowest states again. Charged cells have Kumagai and Oba's correction (Phys. Rev. B 89, 195205), by our own code, with the static permittivity. Band edges are the perfect crystal's in the same functional, a hybrid's from a coarse mesh plus r²SCAN's change to a fine one, and they aren't shifted to the measured gap. A state of the pair counts only if its parts' own sites are within 1.33 times the shortest distance between such sites, or a guest that has left its site is itself that near. A charge that had seemed stable with them further apart had a second search, for nearest pairs alone. Some of the pair's states weren't run in PBE0 or the large cell. A hybrid's band edges have the atoms where its own relaxed perfect supercell has them. As a check of the size, r²SCAN's lowest structures were relaxed again in the large cell. There is no spin–orbit coupling, dispersion term or vibrational energy. Each run's spin is collinear and fixed. Open shells with no net spin were tried only on dangling bonds in a covalent crystal, or where some moments had turned over by themselves. Holes on separate anions were mostly tried only with parallel spins, so their net spin is undecided.", "known_error": "Against 60 measured levels of pairs, most of them in Si and none a deep one in an oxide, this method's HSE06 missed by 0.09 eV on average and by at most 0.42, so close levels or spins may be in the wrong order, and 14 of the 60 came out metastable or at or beyond a band's edge. Against 18 measured binding energies HSE06 missed by 0.21 eV on average and by at most 0.74, nearly always binding too strongly. Other functionals' values weren't checked against measurements. Levels in wide-gap oxides and nitrides are probably less sure, since they move with the share of exact exchange. The large cell moved about 95% of r²SCAN's levels and bindings by 0.09 eV or less, though it tends to move a layered host's further. Searching 61 defects again, with three times the random moves, found a lower state in HSE06 for 5 of them, by 0.2 to 0.5 eV, and at 7 of 183 stable charges.", "definitions": "The two parts are nearest neighbours of their kinds of site, and an interstitial lies beside its partner or on an atom beside it. A binding energy is the separate parts' energy less the pair's, so it's positive where they attract. At a fixed charge the parts share it in the cheapest way that their counted states allow, which may leave a hole (h⁺) or an electron (e⁻) to the crystal. At a given Fermi level each has its own stable charge, and electrons come and go at that level. A neutral defect is the lowest of its neutral state and its charged ones with their carriers given to the crystal, at the band's edge or self-trapped. Each charge has the lowest sites, shape and spin that were found for it, so a level may join states on unlike sites. Levels are thermodynamic. Stable charges, structures and unlabelled values are HSE06's. A level at or just beyond an edge is of a localised state, and may lie inside the real gap, above all where HSE06's is too narrow. Another functional's values are for the same charges, from its own valence band, and may lie outside its own gap. They're left out where no such state was obtained in it, or its lowest isn't counted. A state isn't counted if a carrier has over 30% of its weight spread on the far half of the atoms, so shallow, hydrogen-like levels are missing, and such a donor or acceptor shows as charged across the gap. Nor is one in which the host breaks down at an extreme charge, by joining its anions with more holes than the parts bring or by further atoms leaving their sites, though most that have a milder charge's shape do count, as do most pairs with v_O at +2. Such states weren't searched in full. Where a note says that a state is so much lower as another defect, with its parts further apart or in a distorted cell, that is before any charge correction. A state's energy is its cell's less the perfect cell's, with its electrons exchanged at the valence band's top and no reservoir for its atoms. Its nearest atoms are in Å from its middle. An atom's moment is the spin in its share of the cell, which can be a neighbour's dangling bond's. A small v is a vacancy.", "notes_with_values_in_HSE06_unless_they_name_another_method": ["Some of these results are doubtful; see the notes after them."], "band_gap_eV": {"HSE06": 4.2, "PBE0": 4.91, "r2SCAN": 3.03}, "binding_energies": {"at_fixed_charge": [{"reaction": "Hf_Ga(+1) + v_O(+2) → Hf_Ga–v_O(+3)", "binding_eV": {"HSE06": -1.14, "r2SCAN": -1.08}}, {"reaction": "Hf_Ga(+1) + v_O(0) → Hf_Ga–v_O(+1)", "binding_eV": {"HSE06": -0.56, "PBE0": -0.56, "r2SCAN": -0.55, "r2SCAN_in_the_large_cell": -0.57}}], "by_fermi_level_in_HSE06": [{"fermi_level": "the host's own trapped hole's", "reaction": "Hf_Ga(+1) + v_O(+2) → Hf_Ga–v_O(+3)", "binding_eV": {"HSE06": -1.14}}, {"fermi_level": "mid-gap", "reaction": "Hf_Ga(+1) + v_O(+2) → Hf_Ga–v_O(+3)", "binding_eV": {"HSE06": -1.14}}, {"fermi_level": "the conduction band's bottom", "reaction": "Hf_Ga(+1) + v_O(0) → Hf_Ga–v_O(+1)", "binding_eV": {"HSE06": -0.56}}], "between_neutral_defects_in_HSE06": {"binding_eV": {"HSE06": -0.56}, "with_their_carriers_in_the_crystal": ["Hf_Ga–v_O(+1)", "Hf_Ga(+1)"]}}, "stable_charges_in_HSE06": [3, 1], "charge_transition_levels": [{"transition": "(+3/+1)", "above_valence_band_eV": {"HSE06": 2.47, "r2SCAN": 1.53}, "below_conduction_band_in_HSE06_eV": 1.73}], "levels_of_metastable_charges_between": [{"transition": "(+3/+2)", "above_valence_band_eV": {"HSE06": 3.09, "r2SCAN": 2.1}, "below_conduction_band_in_HSE06_eV": 1.11}, {"transition": "(+2/+1)", "above_valence_band_eV": {"HSE06": 1.85, "r2SCAN": 0.97}, "below_conduction_band_in_HSE06_eV": 2.35}], "levels_at_or_just_beyond_an_edge_in_HSE06": [{"transition": "(+1/0)", "above_valence_band_eV": {"HSE06": 4.3, "PBE0": 4.69, "r2SCAN": 3.35, "r2SCAN_in_the_large_cell": 3.34}, "below_conduction_band_in_HSE06_eV": -0.11, "below_conduction_band_in_PBE0_eV": 0.22}], "parts_alone": {"Hf_Ga": {"stable_charges_in_HSE06": [1], "charge_transition_levels": []}, "v_O": {"stable_charges_in_HSE06": [2, 0], "charge_transition_levels": [{"transition": "(+2/0)", "above_valence_band_eV": {"HSE06": 2.76, "PBE0": 3.14, "r2SCAN": 1.8, "r2SCAN_in_the_large_cell": 1.79}, "below_conduction_band_in_HSE06_eV": 1.44}], "levels_of_metastable_charges_between": [{"transition": "(+2/+1)", "above_valence_band_eV": {"HSE06": 3.31, "PBE0": 3.69, "r2SCAN": 2.27, "r2SCAN_in_the_large_cell": 2.26}, "below_conduction_band_in_HSE06_eV": 0.89}, {"transition": "(+1/0)", "above_valence_band_eV": {"HSE06": 2.21, "PBE0": 2.59, "r2SCAN": 1.32, "r2SCAN_in_the_large_cell": 1.31}, "below_conduction_band_in_HSE06_eV": 1.99}]}}, "states": [{"method": "HSE06", "charge": 3, "stable_for_fermi_levels_eV": [0.0, 2.47], "net_spin_μB": 0, "structure": "One Ga lies between the sites, with 4 O at 1.79 to 2.03 Å. One Hf lies on a 6-fold site of Ga, with 5 O at 1.92 to 2.09 Å. A 4-fold site of Ga is empty, 1.03 Å from the Ga and 3.70 Å from the Hf. A 4-fold site of O is empty, 2.88 Å from the Ga and 2.35 Å from the Hf. The two empty sites are 1.87 Å apart. Those two atoms are 4.53 Å apart.", "energy_eV": {"HSE06": -11380.896}, "of_which_Kumagai_Oba_correction_eV": 1.532, "nearest_atoms": ["Ga -1.37 -0.41 1.46", "Hf 1.03 1.27 -2.00", "O -0.12 -0.41 2.75", "O -1.48 -1.95 0.52", "O -1.48 1.12 0.52", "O 1.38 2.80 -3.10", "O -0.97 1.10 -2.12", "O 1.27 -0.51 -2.93", "O -3.40 -0.41 1.50", "O 2.89 0.99 -1.10", "O 0.85 2.56 -0.37", "Ga 2.98 -0.44 0.38", "Ga 1.03 -2.16 -1.94", "O 2.81 -1.84 -1.11", "O -2.30 1.09 3.50", "O -2.30 -1.92 3.50"], "next_state_found": {"method": "HSE06", "higher_by_eV": {"HSE06": 0.38}, "net_spin_μB": 0, "structure": "One Hf lies between the sites, with 6 O at 1.94 to 2.28 Å. A 4-fold site of Ga is empty, 1.25 Å from the Hf. A 3-fold site of O is empty, 3.07 Å from the Hf. The two empty sites are 1.83 Å apart."}}, {"method": "HSE06", "charge": 2, "stable_for_fermi_levels_eV": null, "net_spin_μB": 1, "structure": "One Hf lies on a 6-fold site of Ga, with 5 O at 1.95 to 2.12 Å. A 4-fold site of O is empty, 2.14 Å from the Hf. Its largest moments, in μB, are 0.41 on Ga and 0.12 on Hf.", "energy_eV": {"HSE06": -11377.808}, "of_which_Kumagai_Oba_correction_eV": 0.83}, {"method": "HSE06", "charge": 1, "stable_for_fermi_levels_eV": [2.47, 4.2], "net_spin_μB": 0, "structure": "One Hf lies on a 6-fold site of Ga, with 5 O at 1.99 to 2.12 Å. A 3-fold site of O is empty, 1.99 Å from the Hf.", "energy_eV": {"HSE06": -11375.961}, "of_which_Kumagai_Oba_correction_eV": 0.269, "nearest_atoms": ["Hf 0.98 0.00 0.16", "Ga -1.92 -1.31 -0.43", "Ga -1.92 1.31 -0.43", "O 1.22 1.57 -1.05", "O 1.22 -1.57 -1.05", "O 2.88 0.00 0.81", "O 0.75 1.53 1.62", "O 0.76 -1.53 1.62", "O -1.53 0.00 2.48"], "next_state_found": {"method": "HSE06", "higher_by_eV": {"HSE06": 0.42}, "net_spin_μB": 0, "structure": "One Hf lies on a 6-fold site of Ga, with 5 O at 2.00 to 2.12 Å. A 3-fold site of O is empty, 1.94 Å from the Hf."}}, {"method": "HSE06", "charge": 0, "stable_for_fermi_levels_eV": null, "net_spin_μB": 1, "structure": "One Hf lies on a 6-fold site of Ga, with 5 O at 2.06 to 2.22 Å. A 3-fold site of O is empty, 1.67 Å from the Hf. Its largest moments, in μB, are 0.32 on Hf, 0.18 on Ga and 0.18 on Ga.", "energy_eV": {"HSE06": -11371.658}, "of_which_Kumagai_Oba_correction_eV": 0}, {"method": "HSE06", "charge": -1, "stable_for_fermi_levels_eV": null, "net_spin_μB": 0, "structure": "One Hf lies 0.37 Å from a 6-fold site of Ga, with 5 O at 2.12 to 2.33 Å and 2 Ga at 2.73 Å. A 3-fold site of O is empty, 1.57 Å from the Hf.", "energy_eV": {"HSE06": -11367.039}, "of_which_Kumagai_Oba_correction_eV": 0.031}], "search": {"charges_tried": [-1, 0, 1, 2, 3], "r2SCAN_relaxations_in_the_small_cell": 381, "r2SCAN_relaxations_in_the_main_cell": 41, "HSE06_relaxations": 12}, "host_crystal": {"lattice": "relaxed in r²SCAN", "primitive_cell_Å": ["0.0000 3.0389 0.0000", "-1.3883 0.0000 5.6397", "6.1273 -1.5195 0.0024"], "atoms_Å": ["Ga 0.7000 0.0000 1.6630", "Ga 4.0390 1.5195 3.9792", "Ga 3.9246 0.0000 1.0480", "Ga 0.8144 1.5195 4.5941", "O 1.1667 0.0000 3.4363", "O 3.5723 1.5195 2.2059", "O 2.0360 0.0000 0.3591", "O 2.7030 1.5195 5.2830", "O 5.0319 0.0000 4.2674", "O -0.2929 1.5195 1.3748"], "static_permittivity_in_r2SCAN_xx_yy_zz": [10.2, 10.4, 12.2], "supercells": {"small": {"atoms": 80, "nearest_image_Å": 9.5}, "main": {"atoms": 170, "nearest_image_Å": 12.6, "matrix": [[-2, -2, -1], [-4, 1, 0], [1, -1, -2]], "k_point": [0.23, -0.188, -0.083]}, "large": {"atoms": 340, "nearest_image_Å": 16.3}}}, "notes_on_the_results": {"notes_with_values_in_HSE06_unless_they_name_another_method": ["Hf_Ga–v_O(+3) was, in r²SCAN, 0.32 eV lower with its parts further apart, which isn't counted.", "Hf_Ga–v_O(+3) was, in HSE06, 0.32 eV lower with its parts further apart, which isn't counted.", "Hf_Ga–v_O(+2) was, in r²SCAN, 0.63 eV lower with its parts further apart, which isn't counted.", "In HSE06 the host traps a hole by itself, 0.24 eV from the band's edge, so a further one that a defect holds no more than 0.05 eV deeper isn't counted."]}, "run_times": ["search of many r²SCAN relaxations, four at a time, in the small cell, 11 runs (79 to 80 atoms): 721 to 1,600 s each on 16 vCPUs (AMD EPYC, Intel Xeon).", "r²SCAN relaxation, in the main cell, 42 runs: 52 to 551 s each on 8 vCPUs (AMD EPYC, Intel Xeon).", "HSE06 band edges, in the primitive cell (10 atoms): 16 s on 32 vCPUs (AMD EPYC).", "r²SCAN band edges, in the primitive cell, 2 runs (10 atoms): 4 to 44 s each on 32 vCPUs (AMD EPYC).", "HSE06 relaxation, in the main cell, 9 runs: 6 to 11 s each on one H100.", "r²SCAN relaxation, in the large cell: 58 s on 32 vCPUs (AMD EPYC).", "r²SCAN relaxation, in the large cell, 3 runs: 7 to 11 s each on one H100.", "PBE0 relaxation, in the main cell, 4 runs: 6 to 9 s each on one H100.", "PBE0 band edges, in the primitive cell (10 atoms): 13 s on 32 vCPUs (AMD EPYC).", "HSE06 relaxation, in the main cell, 4 runs: 246 to 1,347 s each on 16 vCPUs (Intel Xeon).", "HSE06 band edges, in the primitive cell (10 atoms): 73 s on 16 vCPUs (Intel Xeon).", "PBE0 band edges, in the primitive cell (10 atoms): 32 s on 16 vCPUs (Intel Xeon)."]}